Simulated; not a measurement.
{"formula": "SrAu4Cd2", "space_group": "I4/mmm", "property": "phonon-limited electrical resistivity", "method": {"name": "Harmonic phonons and their coupling to the electrons by linear response in r²SCAN, without spin–orbit coupling, and then the Boltzmann equation, whose result our own script scales to the converged plasma energy", "program": "dft", "known_error": "In our tests it gave 0.35 to 1.6 times the measured resistivities of 37 compounds, and typically 0.85 times."}, "notes": ["The mesh of phonons stands for a supercell 11 Å wide. The electrons' smearing of 0.4 eV, with which the phonons were calculated, can hide a weak charge-density wave. For the sums over the Fermi surface, the phonons and their coupling were interpolated onto a much denser mesh.", "The resistivity that is given without an axis is the inverse of the conductivity's mean over directions, the mean free path is a mean too, and the plasma energy a root mean square.", "The mean free path isn't scaled to the converged plasma energy, and its convergence with the mesh for the Fermi surface wasn't checked. With an eighth of the points on the mesh for the Fermi surface, the resistivity comes out within 1%, and the wire's differs by under 1%. The full mesh's density of states is within 3% of the converged one. The phonons' own mesh wasn't refined.", "Spin–orbit coupling is left out, which may matter with Au.", "In our tests on 20 superconductors, λ in r²SCAN was typically 1.5 times the value inferred from experiment."], "values": {"resistivity_300K_microohm_cm": 14, "resistivity_by_axis_300K_microohm_cm": {"a": 12, "c": 18}, "resistivity_rise_300K_percent_per_K": 0.34, "resistivity_77K_microohm_cm": 3.1, "resistivity_of_8nm_wire_along_best_of_three_axes_300K_microohm_cm": 31, "current_weighted_mean_free_path_300K_nm": 13, "drude_lifetime_300K_fs": 12, "electronic_thermal_conductivity_by_wiedemann_franz_300K_W_per_m_K": 53, "plasma_energy_eV": 5.4, "plasma_energy_by_axis_eV": {"a": 5.5, "c": 5.1}, "root_mean_square_fermi_speed_1e6_m_per_s": 0.95, "states_of_both_spins_at_fermi_level_per_eV_per_atom": 0.26, "electron_phonon_coupling_lambda": 0.33, "transport_electron_phonon_coupling": 0.34, "phonon_energy_below_which_half_of_the_transport_coupling_lies_meV": 6.9, "phonon_energy_below_which_half_of_the_resistivity_at_77K_lies_meV": 6.6}, "structure": {"cell": {"a": 7.252, "c": 5.608}, "sites": [["Sr", "2a", 0, 0, 0], ["Au", "8h", 0.3058, 0.3058, 0], ["Cd", "4d", 0, 0.5, 0.25]], "relaxed_in": "r²SCAN", "starting_structure": "a calculated one from the Materials Cloud three-dimensional crystals database, as copied in the data set Massive Atomic Diversity"}, "ground_state": {"method": "r²SCAN", "program": "dft", "energy_above_hull_meV_per_atom": 0, "magnetic_order": "none"}, "notes_on_the_results": {"notes": ["In μΩ cm, the resistivity is 1207 times the transport coupling, λ_tr, over the square of the plasma energy in eV, times 0.99 for how fully 300 K excites the phonons, and times 1.00 for the rest: the current favours the states that scatter least, and the bands change within kT of the Fermi level. The rise with temperature and the value at 77 K are by Ziman's formula, which at 77 K lay 10 to 80% above the full Boltzmann equation in our tests.", "The wire is a square one along a, the best of three directions at right angles, whose walls scatter every electron diffusely. Wires in other directions may differ: in our two tests on cubic metals, they gave up to 7% more in NiAl, and about twice as much in ReO₃."]}, "run_times": {"this_property": ["r²SCAN single point, 2 runs (7 atoms): 6 s (4×4×4 k-mesh) and 16 s (9×9×9 k-mesh) on 4 vCPUs (AMD EPYC).", "r²SCAN relaxation (7 atoms, 256 k-points, 3 steps): 13 s on 4 vCPUs (AMD EPYC).", "r²SCAN DFPT electron–phonon coupling with its ground state, Boltzmann resistivity and Eliashberg equations (7 atoms, 6×6×6 k-mesh, 2×2×2 q-mesh, 16×16×16 fine k- and q-mesh): 8.8 min on 60 vCPUs (Intel Xeon).", "Together these used 8.9 vCPU-hours."]}}